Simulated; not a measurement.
{"material": "amorphous Zr₀.₈Hf₀.₂O₂ on Si", "family": "amorphous insulators on silicon, germanium and other cubic channels", "design": {"channel": "Si", "host": "Zr", "guest": "Hf", "share": 0.2, "nitrogen": 0}, "what": "one periodic stack of amorphous Zr₀.₈Hf₀.₂O₂ and Si(001), with two interfaces", "formula": "Hf7Zr28O86Si88", "method": "A stack is periodic, with two abrupt interfaces on Si(001), and has no native oxide, interlayer, hydrogen or fixed charge. The insulator has just enough extra anions to take the electrons of the faces' cut bonds. The insulator was melted and quenched between the faces by the learned potential PET-MAD, with every mass set to 25 u, under restraints that keep the channel whole, its back bonds free of anions, the anions apart and the film unpolarised. Then r²SCAN relaxed it for up to about eight steps at one k-point, with the channel's inner planes held, and lined up the two sides by the potentials at their atoms. The insulator's edges are medians over 6 cells of the glass alone, which PET-MAD quenched and r²SCAN relaxed. They are from PBE0 with 1/ε∞ of exact exchange, in one snapshot of PET-MAD's zero-point and 300 K vibrations. The channel's edges are HSE06's at r²SCAN's lattice, with the valence edge raised as spin–orbit coupling raises r²SCAN's. The code is our DFT code, but for the channel's lattice and spin–orbit shift and the glass's ε∞, which are VASP's.", "check_against_measurements": {"summary": "This method failed its check, against internal photoemission from one group on 12 channels and photoemission from seven groups on silicon. Between channels, a change in the insulator's conduction edge over the channel's valence edge was 0.68 eV off (root mean square), where 0.5 was allowed and predicting no change gives 0.70. A change of insulator was 0.69 eV off for electrons, against 0.64, and 0.87 for holes, against 0.92. Without silica, both were about twice as far off as predicting no change. Against internal photoemission, the conduction edges of insulators other than silica lay 0.5 eV too low on silicon, on average, and 0.5 eV too high on germanium. Barriers for holes were 0.7 eV too high on average, and Al₂O₃'s and HfO₂'s on silicon 0.9 to 2.3 eV too high. Nine of the alloy channels weren't compared, SiGe among them. The channel's gap, which the barrier for electrons subtracts, is unchecked, as are the density, the permittivity and the bonds.", "properties": {}}, "caveats": ["The potential feels no long-range field, and it sets where the ions near the interface end up, and so the interface's dipole. Melting eight pairs again in r²SCAN moved their mean barriers by up to 0.7 eV, and the standard errors leave that out.", "A stack has a gap if r²SCAN gives it over 0.3 eV at its one k-point. The others are averaged in, and the mean is unsound if they are the majority.", "By our own rule, a cell is partly crystallised if its cations' strongest Bragg peak is over half a perfect crystal's. Glassy ones have 0.15 to 0.4 of it, and some lie between.", "The hybrid's gaps of these glasses can miss those of real films by about 2 eV either way. Silica's is 9.9 eV against a measured 8.9 (Afanas'ev and Stesmans, 2000)."], "why_null": "On silicon, melts by this potential put the conduction edges of Al₂O₃, AlN and ZrO₂ 0.9 to 1.7 eV below those from internal photoemission, so such melts' barriers are left null where the cations are mostly Al or mostly Zr.", "against_photoemission": "This very pair wasn't compared. In the check's ZrO₂ on Si, the insulator's conduction edge over the channel's valence edge is 0.57 eV below the median of 3 series of measurements (whose values span 1.0 eV), and the barrier for holes is 0.30 eV above the median of 3 series of measurements (whose values span 0.6 eV). This design may miss by another amount.", "this_stack": {"electron_barrier_ev": null, "hole_barrier_ev": null, "r2scan_gap_at_one_k_point_ev": 1.103}, "mean_of_all_stacks": {"electron_barrier_ev": null, "hole_barrier_ev": null, "percent_with_a_gap": 100.0}, "partly_crystallised": false, "strongest_bragg_peak_of_the_cations": 0.41, "mean_atom_of_the_channel_faces": {"bonds_to_insulator_anions": 2.0, "bonds_to_insulator_cations": 0.0, "bonds_along_the_face": 0.0, "share_with_under_four_bonds": 0.0}, "largest_force_left_ev_angstrom": 0.08, "quench_ps": 14.4, "structure_from_learned_potential": {"lattice_angstrom": [[10.88, 0.0, 0.0], [0.0, 10.88, 0.0], [0.0, 0.0, 29.207]], "sites_fractional": [["Si", 0.9683, 0.977, 0.4686], ["Si", 0.2799, 0.274, 0.4665], ["Si", 0.9794, 0.4989, 0.4718], ["Si", 0.2681, 0.7788, 0.4684], ["Si", 0.4847, 0.9776, 0.4711], ["Si", 0.7733, 0.2864, 0.4728], ["Si", 0.4711, 0.495, 0.4704], ["Si", 0.7709, 0.7601, 0.4594], ["Si", 0.1259, 0.3819, 0.4252], ["Si", 0.3842, 0.1263, 0.4219], ["Si", 0.1236, 0.8832, 0.4221], ["Si", 0.3687, 0.6311, 0.4206], ["Si", 0.6244, 0.3858, 0.4252], ["Si", 0.8704, 0.1322, 0.4245], ["Si", 0.6212, 0.874, 0.4203], ["Si", 0.8831, 0.6239, 0.4154], ["Si", 0.0014, 0.2523, 0.3762], ["Si", 0.2522, 0.005, 0.3745], ["Si", 0.0075, 0.7544, 0.3724], ["Si", 0.2468, 0.5019, 0.3742], ["Si", 0.5066, 0.2538, 0.3751], ["Si", 0.7486, 0.004, 0.3749], ["Si", 0.4991, 0.7491, 0.373], ["Si", 0.7488, 0.4998, 0.3732], ["Si", 0.125, 0.125, 0.3259], ["Si", 0.375, 0.375, 0.3259], ["Si", 0.125, 0.625, 0.3259], ["Si", 0.375, 0.875, 0.3259], ["Si", 0.625, 0.125, 0.3259], ["Si", 0.875, 0.375, 0.3259], ["Si", 0.625, 0.625, 0.3259], ["Si", 0.875, 0.875, 0.3259], ["Si", 0.0, 0.0, 0.2794], ["Si", 0.25, 0.25, 0.2794], ["Si", 0.0, 0.5, 0.2794], ["Si", 0.25, 0.75, 0.2794], ["Si", 0.5, 0.0, 0.2794], ["Si", 0.75, 0.25, 0.2794], ["Si", 0.5, 0.5, 0.2794], ["Si", 0.75, 0.75, 0.2794], ["Si", 0.125, 0.375, 0.2328], ["Si", 0.375, 0.125, 0.2328], ["Si", 0.125, 0.875, 0.2328], ["Si", 0.375, 0.625, 0.2328], ["Si", 0.625, 0.375, 0.2328], ["Si", 0.875, 0.125, 0.2328], ["Si", 0.625, 0.875, 0.2328], ["Si", 0.875, 0.625, 0.2328], ["Si", 0.0, 0.25, 0.1862], ["Si", 0.25, 0.0, 0.1862], ["Si", 0.0, 0.75, 0.1862], ["Si", 0.25, 0.5, 0.1862], ["Si", 0.5, 0.25, 0.1862], ["Si", 0.75, 0.0, 0.1862], ["Si", 0.5, 0.75, 0.1862], ["Si", 0.75, 0.5, 0.1862], ["Si", 0.125, 0.125, 0.1397], ["Si", 0.375, 0.375, 0.1397], ["Si", 0.125, 0.625, 0.1397], ["Si", 0.375, 0.875, 0.1397], ["Si", 0.625, 0.125, 0.1397], ["Si", 0.875, 0.375, 0.1397], ["Si", 0.625, 0.625, 0.1397], ["Si", 0.875, 0.875, 0.1397], ["Si", 0.0033, 0.0007, 0.0892], ["Si", 0.2488, 0.2461, 0.0941], ["Si", 0.0017, 0.5005, 0.0928], ["Si", 0.2475, 0.7498, 0.0888], ["Si", 0.5085, 0.9929, 0.0951], ["Si", 0.7557, 0.2431, 0.0934], ["Si", 0.4942, 0.5082, 0.0947], ["Si", 0.7538, 0.7439, 0.0925], ["Si", 0.1181, 0.3659, 0.0477], ["Si", 0.3869, 0.1233, 0.0521], ["Si", 0.1282, 0.8793, 0.0381], ["Si", 0.3715, 0.6185, 0.0416], ["Si", 0.6312, 0.3844, 0.0561], ["Si", 0.8778, 0.1251, 0.0408], ["Si", 0.6248, 0.8631, 0.0466], ["Si", 0.8835, 0.6267, 0.0438], ["Si", 0.9772, 0.2785, 0.9926], ["Si", 0.2957, 0.9871, 0.0001], ["Si", 0.9775, 0.7703, 0.9918], ["Si", 0.264, 0.4593, 0.0014], ["Si", 0.4934, 0.2791, 0.0119], ["Si", 0.7624, 0.974, 0.0015], ["Si", 0.485, 0.76, 0.9955], ["Si", 0.7636, 0.4806, 0.0052], ["O", 0.667, 0.3216, 0.7872], ["O", 0.9126, 0.1553, 0.5957], ["O", 0.4053, 0.0784, 0.6055], ["Zr", 0.6093, 0.956, 0.7147], ["Hf", 0.2647, 0.1659, 0.8267], ["Zr", 0.8613, 0.6727, 0.7393], ["O", 0.7735, 0.8429, 0.7259], ["O", 0.0902, 0.3732, 0.6901], ["Zr", 0.1309, 0.3949, 0.8969], ["O", 0.9967, 0.5701, 0.5221], ["O", 0.206, 0.1345, 0.6651], ["O", 0.7836, 0.755, 0.8895], ["Zr", 0.287, 0.0642, 0.718], ["Hf", 0.5871, 0.1729, 0.822], ["O", 0.1655, 0.7807, 0.625], ["O", 0.3039, 0.9872, 0.7904], ["O", 0.8782, 0.3918, 0.4839], ["Zr", 0.4212, 0.661, 0.7188], ["O", 0.7432, 0.0923, 0.8488], ["O", 0.0067, 0.716, 0.9411], ["O", 0.041, 0.2685, 0.9429], ["O", 0.2862, 0.2691, 0.8886], ["O", 0.898, 0.2695, 0.7943], ["O", 0.1892, 0.4805, 0.9549], ["Zr", 0.2469, 0.1821, 0.5793], ["O", 0.2962, 0.5686, 0.5903], ["O", 0.2162, 0.7298, 0.5176], ["Hf", 0.1225, 0.9036, 0.7971], ["Hf", 0.0233, 0.1869, 0.6531], ["Zr", 0.0645, 0.3277, 0.7607], ["O", 0.4278, 0.2561, 0.7948], ["O", 0.0007, 0.0094, 0.5211], ["O", 0.0981, 0.2729, 0.8376], ["O", 0.3043, 0.0715, 0.9543], ["O", 0.4961, 0.5659, 0.5185], ["O", 0.5055, 0.8139, 0.7486], ["Zr", 0.4942, 0.236, 0.6461], ["Zr", 0.1248, 0.6598, 0.5709], ["Zr", 0.9517, 0.1307, 0.8466], ["O", 0.8402, 0.4653, 0.5962], ["O", 0.5635, 0.2421, 0.9637], ["O", 0.4306, 0.0772, 0.8603], ["Zr", 0.823, 0.4397, 0.8221], ["O", 0.9687, 0.1752, 0.7208], ["Hf", 0.9176, 0.9784, 0.7253], ["O", 0.2483, 0.7548, 0.763], ["O", 0.6064, 0.3751, 0.6146], ["O", 0.6526, 0.632, 0.5951], ["O", 0.2349, 0.2093, 0.5136], ["O", 0.7512, 0.0845, 0.724], ["O", 0.4689, 0.1049, 0.7009], ["O", 0.5819, 0.9108, 0.6517], ["O", 0.9709, 0.5011, 0.8727], ["Zr", 0.4181, 0.1791, 0.9182], ["O", 0.4774, 0.6215, 0.6513], ["O", 0.3841, 0.8695, 0.9888], ["O", 0.5569, 0.2756, 0.8799], ["Zr", 0.5927, 0.9787, 0.5864], ["O", 0.3861, 0.3666, 0.6913], ["O", 0.9504, 0.7544, 0.5813], ["O", 0.124, 0.9602, 0.7286], ["O", 0.7665, 0.9316, 0.5773], ["O", 0.6232, 0.323, 0.6992], ["Zr", 0.4594, 0.8851, 0.8123], ["O", 0.4387, 0.8251, 0.581], ["Zr", 0.7667, 0.2794, 0.5906], ["O", 0.1348, 0.0411, 0.8456], ["Zr", 0.6872, 0.3653, 0.9149], ["Zr", 0.2438, 0.4399, 0.6426], ["O", 0.8483, 0.6271, 0.8078], ["O", 0.0104, 0.6317, 0.6983], ["O", 0.315, 0.8849, 0.6842], ["O", 0.6757, 0.5081, 0.866], ["O", 0.7928, 0.5948, 0.6769], ["O", 0.1147, 0.4919, 0.7826], ["Zr", 0.1483, 0.762, 0.699], ["Zr", 0.9553, 0.683, 0.8755], ["O", 0.0994, 0.7487, 0.838], ["O", 0.7382, 0.6815, 0.5056], ["O", 0.5333, 0.7195, 0.9445], ["O", 0.3758, 0.358, 0.9896], ["O", 0.644, 0.1456, 0.6147], ["Zr", 0.9449, 0.4829, 0.6607], ["O", 0.5772, 0.5514, 0.7259], ["O", 0.5446, 0.0148, 0.5197], ["O", 0.1642, 0.0141, 0.5882], ["O", 0.9951, 0.8017, 0.7509], ["O", 0.3809, 0.531, 0.7702], ["O", 0.0811, 0.5307, 0.6188], ["O", 0.3739, 0.8792, 0.4824], ["O", 0.6843, 0.5122, 0.9594], ["Zr", 0.6339, 0.5205, 0.6569], ["O", 0.8676, 0.8665, 0.4754], ["O", 0.4429, 0.7086, 0.8405], ["O", 0.9531, 0.0058, 0.7943], ["O", 0.8668, 0.8722, 0.9854], ["O", 0.8557, 0.3082, 0.6623], ["Hf", 0.7899, 0.2687, 0.7292], ["O", 0.7311, 0.2521, 0.5249], ["Zr", 0.9425, 0.9634, 0.5838], ["Zr", 0.3016, 0.9137, 0.6164], ["Zr", 0.5944, 0.6888, 0.8819], ["O", 0.2577, 0.6087, 0.6891], ["O", 0.5655, 0.0197, 0.7839], ["Zr", 0.7554, 0.9489, 0.8934], ["O", 0.3783, 0.3803, 0.4826], ["O", 0.8509, 0.3665, 0.9837], ["O", 0.5975, 0.8714, 0.8611], ["O", 0.2072, 0.2029, 0.761], ["O", 0.9276, 0.9961, 0.8926], ["O", 0.8733, 0.4468, 0.7442], ["O", 0.2392, 0.5195, 0.8679], ["Hf", 0.4662, 0.6443, 0.5785], ["Zr", 0.8199, 0.6322, 0.5621], ["O", 0.9663, 0.994, 0.6571], ["Zr", 0.2387, 0.6009, 0.8095], ["Zr", 0.4902, 0.3838, 0.7484], ["O", 0.6945, 0.012, 0.9534], ["O", 0.8251, 0.3116, 0.8778], ["O", 0.1247, 0.2972, 0.608], ["O", 0.3598, 0.3181, 0.6074]]}, "structure_after_r2scan": {"lattice_angstrom": [[10.88, 0.0, 0.0], [0.0, 10.88, 0.0], [0.0, 0.0, 29.207]], "sites_fractional": [["Si", 0.9661, 0.9743, 0.4664], ["Si", 0.2781, 0.273, 0.4638], ["Si", 0.9781, 0.4967, 0.4691], ["Si", 0.266, 0.7764, 0.4665], ["Si", 0.4827, 0.9755, 0.4686], ["Si", 0.7717, 0.2845, 0.4703], ["Si", 0.4687, 0.4934, 0.4679], ["Si", 0.7691, 0.7572, 0.4573], ["Si", 0.1246, 0.381, 0.4239], ["Si", 0.3834, 0.1256, 0.4207], ["Si", 0.122, 0.8817, 0.4212], ["Si", 0.3669, 0.6298, 0.4193], ["Si", 0.6227, 0.3848, 0.4245], ["Si", 0.8689, 0.1307, 0.4236], ["Si", 0.6194, 0.8719, 0.4193], ["Si", 0.8821, 0.6227, 0.4139], ["Si", 0.0002, 0.2512, 0.3754], ["Si", 0.2516, 0.0036, 0.3738], ["Si", 0.0065, 0.7537, 0.3715], ["Si", 0.246, 0.5005, 0.3731], ["Si", 0.5057, 0.2533, 0.3742], ["Si", 0.7478, 0.0021, 0.3742], ["Si", 0.4978, 0.7479, 0.3721], ["Si", 0.7477, 0.4982, 0.3724], ["Si", 0.125, 0.125, 0.3259], ["Si", 0.375, 0.375, 0.3259], ["Si", 0.125, 0.625, 0.3259], ["Si", 0.375, 0.875, 0.3259], ["Si", 0.625, 0.125, 0.3259], ["Si", 0.875, 0.375, 0.3259], ["Si", 0.625, 0.625, 0.3259], ["Si", 0.875, 0.875, 0.3259], ["Si", 0.0, 0.0, 0.2794], ["Si", 0.25, 0.25, 0.2794], ["Si", 0.0, 0.5, 0.2794], ["Si", 0.25, 0.75, 0.2794], ["Si", 0.5, 0.0, 0.2794], ["Si", 0.75, 0.25, 0.2794], ["Si", 0.5, 0.5, 0.2794], ["Si", 0.75, 0.75, 0.2794], ["Si", 0.125, 0.375, 0.2328], ["Si", 0.375, 0.125, 0.2328], ["Si", 0.125, 0.875, 0.2328], ["Si", 0.375, 0.625, 0.2328], ["Si", 0.625, 0.375, 0.2328], ["Si", 0.875, 0.125, 0.2328], ["Si", 0.625, 0.875, 0.2328], ["Si", 0.875, 0.625, 0.2328], ["Si", 0.0, 0.25, 0.1862], ["Si", 0.25, 0.0, 0.1862], ["Si", 0.0, 0.75, 0.1862], ["Si", 0.25, 0.5, 0.1862], ["Si", 0.5, 0.25, 0.1862], ["Si", 0.75, 0.0, 0.1862], ["Si", 0.5, 0.75, 0.1862], ["Si", 0.75, 0.5, 0.1862], ["Si", 0.125, 0.125, 0.1397], ["Si", 0.375, 0.375, 0.1397], ["Si", 0.125, 0.625, 0.1397], ["Si", 0.375, 0.875, 0.1397], ["Si", 0.625, 0.125, 0.1397], ["Si", 0.875, 0.375, 0.1397], ["Si", 0.625, 0.625, 0.1397], ["Si", 0.875, 0.875, 0.1397], ["Si", 0.003, 0.0005, 0.089], ["Si", 0.2478, 0.2463, 0.0934], ["Si", 0.0008, 0.501, 0.0923], ["Si", 0.2475, 0.7499, 0.0884], ["Si", 0.5067, 0.9945, 0.0944], ["Si", 0.7553, 0.2436, 0.0932], ["Si", 0.4941, 0.5081, 0.0943], ["Si", 0.7522, 0.745, 0.0921], ["Si", 0.1165, 0.3666, 0.0466], ["Si", 0.3842, 0.1226, 0.0504], ["Si", 0.1269, 0.8793, 0.0372], ["Si", 0.3713, 0.6185, 0.0405], ["Si", 0.6295, 0.3831, 0.0552], ["Si", 0.8763, 0.1245, 0.0402], ["Si", 0.6234, 0.8647, 0.0456], ["Si", 0.8805, 0.6266, 0.0427], ["Si", 0.9744, 0.2778, 0.9922], ["Si", 0.294, 0.9856, 0.9984], ["Si", 0.9744, 0.7711, 0.9915], ["Si", 0.263, 0.459, 0.0002], ["Si", 0.4911, 0.2786, 0.011], ["Si", 0.7616, 0.9738, 0.0002], ["Si", 0.4838, 0.7614, 0.995], ["Si", 0.7604, 0.4799, 0.0039], ["O", 0.6657, 0.3162, 0.785], ["O", 0.9102, 0.1476, 0.5937], ["O", 0.4034, 0.0738, 0.6027], ["Zr", 0.6086, 0.949, 0.7136], ["Hf", 0.2635, 0.1616, 0.8253], ["Zr", 0.8596, 0.6682, 0.7366], ["O", 0.7723, 0.8379, 0.7232], ["O", 0.0918, 0.3646, 0.6871], ["Zr", 0.1309, 0.3882, 0.8965], ["O", 0.9957, 0.5661, 0.5199], ["O", 0.2067, 0.1241, 0.6634], ["O", 0.7852, 0.7477, 0.8862], ["Zr", 0.2871, 0.0582, 0.7173], ["Hf", 0.5868, 0.1694, 0.8215], ["O", 0.1629, 0.7769, 0.6228], ["O", 0.3034, 0.9809, 0.7891], ["O", 0.8762, 0.3904, 0.4805], ["Zr", 0.4187, 0.6578, 0.7165], ["O", 0.7428, 0.0851, 0.8474], ["O", 0.0077, 0.7133, 0.9411], ["O", 0.0376, 0.2659, 0.9419], ["O", 0.2858, 0.265, 0.8866], ["O", 0.8953, 0.2663, 0.7925], ["O", 0.1913, 0.4783, 0.9525], ["Zr", 0.2459, 0.1779, 0.5761], ["O", 0.2935, 0.5622, 0.5881], ["O", 0.216, 0.7257, 0.5161], ["Hf", 0.1199, 0.8984, 0.7954], ["Hf", 0.0232, 0.178, 0.6505], ["Zr", 0.0621, 0.3224, 0.7585], ["O", 0.4272, 0.2486, 0.7925], ["O", 0.9991, 0.0043, 0.5192], ["O", 0.0968, 0.2684, 0.8353], ["O", 0.299, 0.0687, 0.9517], ["O", 0.4933, 0.566, 0.5159], ["O", 0.5027, 0.8095, 0.7476], ["Zr", 0.4917, 0.2308, 0.6442], ["Zr", 0.1231, 0.653, 0.5689], ["Zr", 0.9495, 0.1259, 0.8452], ["O", 0.8353, 0.461, 0.5947], ["O", 0.5614, 0.2413, 0.9624], ["O", 0.4308, 0.0728, 0.859], ["Zr", 0.8208, 0.4324, 0.8234], ["O", 0.9676, 0.1693, 0.7184], ["Hf", 0.9161, 0.9741, 0.7234], ["O", 0.2435, 0.7485, 0.7605], ["O", 0.6022, 0.3706, 0.6125], ["O", 0.6478, 0.6282, 0.5925], ["O", 0.2317, 0.2067, 0.5106], ["O", 0.75, 0.0788, 0.7209], ["O", 0.4669, 0.0984, 0.6985], ["O", 0.5819, 0.9066, 0.6501], ["O", 0.9695, 0.497, 0.8716], ["Zr", 0.4171, 0.1751, 0.9177], ["O", 0.4739, 0.6178, 0.6487], ["O", 0.3828, 0.8693, 0.9848], ["O", 0.5581, 0.2704, 0.8788], ["Zr", 0.5895, 0.9737, 0.5842], ["O", 0.3849, 0.3615, 0.6897], ["O", 0.9489, 0.7499, 0.5783], ["O", 0.1233, 0.9553, 0.7271], ["O", 0.7633, 0.9254, 0.5743], ["O", 0.6218, 0.3172, 0.6972], ["Zr", 0.4617, 0.8826, 0.8125], ["O", 0.4346, 0.8221, 0.5793], ["Zr", 0.7651, 0.2735, 0.5889], ["O", 0.1334, 0.0372, 0.8431], ["Zr", 0.6887, 0.3567, 0.9164], ["Zr", 0.2409, 0.4344, 0.6412], ["O", 0.8451, 0.6128, 0.8031], ["O", 0.0071, 0.6286, 0.6948], ["O", 0.3143, 0.8773, 0.6826], ["O", 0.6767, 0.4993, 0.8654], ["O", 0.79, 0.5896, 0.6747], ["O", 0.1141, 0.4869, 0.7788], ["Zr", 0.1455, 0.7571, 0.6969], ["Zr", 0.958, 0.6786, 0.8766], ["O", 0.0963, 0.7436, 0.8359], ["O", 0.7368, 0.6775, 0.5035], ["O", 0.535, 0.719, 0.9441], ["O", 0.375, 0.3579, 0.9877], ["O", 0.64, 0.1415, 0.6116], ["Zr", 0.9419, 0.4745, 0.6596], ["O", 0.5735, 0.5466, 0.7226], ["O", 0.5435, 0.0103, 0.5176], ["O", 0.1612, 0.0122, 0.5862], ["O", 0.993, 0.7975, 0.7483], ["O", 0.3787, 0.527, 0.7678], ["O", 0.0781, 0.5234, 0.6168], ["O", 0.3706, 0.8785, 0.4797], ["O", 0.6827, 0.5099, 0.9571], ["Zr", 0.631, 0.5169, 0.6539], ["O", 0.8654, 0.8639, 0.4728], ["O", 0.4458, 0.7051, 0.8394], ["O", 0.9519, 0.0019, 0.7922], ["O", 0.8632, 0.8716, 0.9805], ["O", 0.8547, 0.298, 0.6588], ["Hf", 0.7884, 0.2635, 0.7265], ["O", 0.7315, 0.2499, 0.5228], ["Zr", 0.9399, 0.9564, 0.5813], ["Zr", 0.2978, 0.9113, 0.6154], ["Zr", 0.5952, 0.6828, 0.8819], ["O", 0.2557, 0.6037, 0.6865], ["O", 0.5662, 0.0153, 0.7828], ["Zr", 0.7566, 0.9432, 0.8934], ["O", 0.3757, 0.3792, 0.4805], ["O", 0.8472, 0.3648, 0.9811], ["O", 0.6001, 0.866, 0.8606], ["O", 0.2066, 0.1975, 0.7591], ["O", 0.9291, 0.9886, 0.8899], ["O", 0.8823, 0.4328, 0.7359], ["O", 0.2352, 0.5122, 0.8646], ["Hf", 0.4615, 0.6418, 0.5763], ["Zr", 0.8168, 0.6289, 0.5603], ["O", 0.9656, 0.9863, 0.6553], ["Zr", 0.2357, 0.5957, 0.8072], ["Zr", 0.4886, 0.3792, 0.7467], ["O", 0.6952, 0.0153, 0.9518], ["O", 0.8253, 0.3031, 0.8773], ["O", 0.1217, 0.2886, 0.6052], ["O", 0.3566, 0.3129, 0.6057]]}, "definitions": "The barrier for holes is the channel's valence edge less the insulator's, and that for electrons is the insulator's conduction edge less the channel's. By our own rule, the glass's valence edge passes over one filled level for every 20 anions, which in oxides usually puts it 0.2 to 0.7 eV under the highest, and with nitrogen can put it further. Its conduction edge passes over up to as many empty levels that are spread over fewer than ten atoms.", "run_times": ["r²SCAN and HSE06 on the channel's crystal in our DFT code (8 atoms): 26 s on 16 vCPUs (Intel Xeon).", "melt, quench and vibrations of the glass with PET-MAD, 6 runs (105 atoms): 776 to 2,480 s each on 4 vCPUs (AMD EPYC, Intel Xeon).", "r²SCAN relaxation of the glass in our DFT code, 6 runs (105 atoms): 126 to 591 s each on 16 vCPUs (AMD EPYC, Intel Xeon).", "levels of the glass in our DFT code, once with HSE06 and twice with dielectric-dependent PBE0, 6 runs (105 atoms): 230 to 538 s each on 16 vCPUs (AMD EPYC, Intel Xeon).", "melt and quench of the insulator on the channel with PET-MAD, 10 runs (209 atoms): 1,009 to 3,048 s each on 16 vCPUs (AMD EPYC).", "r²SCAN relaxation of the stack in our DFT code, 10 runs (209 atoms): 122 to 432 s each on 16 vCPUs (AMD EPYC, Intel Xeon)."]}